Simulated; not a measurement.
{"formula": "TiAgB", "space_group": "R-3m", "property": "relaxed structure and formation energy", "method": {"name": "r²SCAN", "program": "dft", "known_error": "On alloys and other crystals with few anions or none in our tests, it missed measured formation enthalpies by 0.05 eV per atom and volumes by 1.5% on average. Its competing phases and elements may have used any of our builds. Put on one zero, their energies agreed within 0.13 meV per atom in nine of ten, but about one magnetic run in fifty ended in another state."}, "notes": ["A learned potential took the relaxation's first steps, and DFT finished it. No distortion of lower symmetry was looked for, except any that an order of spins or orbitals brings, so the crystal may be unstable against one.", "The hull is built from a list of measured and predicted phases of these elements, in the same method. Most of those were relaxed by a learned potential and then loosely by DFT, which in a few left the potential's cell as it was.", "In our tests the cohesive energies of 22 transition metals missed by 0.4 eV per atom on average, and a compound carries its elements' errors in proportion.", "The states at the Fermi level are averaged over about 0.1 eV.", "The formation energy is relative to ω-Ti (lower in r²SCAN than its usual form), fcc Ag and α-rhombohedral B.", "Our list of phases has no other structure of this formula, so none was compared."], "values": {"formation_energy_eV_per_atom": -0.513, "energy_above_hull_meV_per_atom": 82, "cohesive_energy_eV_per_atom": 5.09, "band_gap_eV": 0.0, "states_at_fermi_level_per_eV_per_atom": 0.45, "unenhanced_sommerfeld_coefficient_mJ_per_K2_per_mol_of_atoms": 1.06, "density_g_per_cm3": 7.01, "volume_Å3_per_atom": 13.15, "magnetic_order": "none", "dimensions_of_bonding": 3, "is_polar": false, "nearest_neighbours_Å": {"B–B": 1.73, "Ti–B": 2.32, "Ti–Ag": 2.88}, "neighbours": {"Ti": "6 B (3 at 2.32 and 3 at 2.34 Å), 3 Ag at 2.88 Å and 7 Ti (6 at 3.00 and 1 at 3.11 Å)", "Ag": "3 Ti at 2.88 Å and 9 Ag (3 at 2.94 and 6 at 3.00 Å) [anticuboctahedron]", "B": "3 B at 1.73 Å and 6 Ti (3 at 2.32 and 3 at 2.34 Å)"}, "lowest_mixture_of_other_formulas": [{"formula": "TiB", "space_group": "Pnma", "share_of_atoms": 0.667, "formation_energy_eV_per_atom": -0.893, "structure_is_from": "the Materials Project"}, {"formula": "Ag", "share_of_atoms": 0.333}], "energy_above_that_mixture_meV_per_atom": 82}, "structure": {"cell": {"a": 3.005, "c": 30.271}, "sites": [["Ti", "6c", 0, 0, 0.0513], ["Ag", "6c", 0, 0, 0.2059], ["B", "6c", 0, 0, 0.3337]], "relaxed_in": "r²SCAN", "before_relaxation": {"source": "a calculated one from the Alexandria database", "space_group": "R-3m", "cell": {"a": 3.02, "c": 30.559}, "sites": [["Ti", "6c", 0, 0, 0.0509], ["Ag", "6c", 0, 0, 0.2064], ["B", "6c", 0, 0, 0.3337]]}}, "notes_on_the_results": {"notes": ["No lower state came from starting with parallel or opposed spins."]}, "run_times": {"relaxation_and_ground_state": ["The learned potential PET-MAD, first guess at the structure, which DFT may not use (6 atoms): 9 s on 4 vCPUs (AMD EPYC).", "r²SCAN single point, 10 runs: from 6 s (6 atoms, 512 k-points, light settings) to 21 s (12 atoms, 256 k-points, spin-polarised, light settings) on 4 vCPUs (Intel Xeon), summing to 1.9 min.", "r²SCAN single point, 2 runs (12 atoms, 216 k-points, spin-polarised, light settings): 13 to 25 s each on 16 vCPUs (Intel Xeon).", "r²SCAN relaxation (6 atoms, 432 k-points, 6 steps): 7 s on 4 vCPUs (AMD EPYC).", "r²SCAN single point with band energies (6 atoms, 675 k-points, bands at 315 k-points): 19 s on 4 vCPUs (Intel Xeon).", "Together these used 20 vCPU-minutes."]}}